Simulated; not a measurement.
{"material": "amorphous Sn₅₃Zn₄₇ oxide", "family": "amorphous oxide semiconductors", "design": {"base": "Sn", "second": "Zn", "second_percent": 47, "third": null, "third_percent": 0, "fourth": null, "fourth_percent": 0}, "nominal_atomic_percent": {"O": 60.47, "Sn": 20.95, "Zn": 18.58}, "method": "One cell of this glass, which learned potentials quenched from the melt and DFT then relaxed. One cell's values scatter about the glass's. Springs kept the hot anions from pairing. So fast a quench leaves more disorder than a real glass has, and the composition may really crystallise or unmix. VASP then calculated the cells in r²SCAN+rVV10 at one k-point, without spin. A cell counts as relaxed if no force is over 0.15 eV/Å. A learned potential proposes how the ions follow a strain or a field, and directions in which it slides are pinned. That can leave one cell's modulus a fifth too high. The moduli are Voigt's averages, an upper bound. Neighbours are counted within 1.32 times the cation's usual distance to its three nearest anions, and their means are over the cations. The mean bond length averages each kind of bond's median. The formation energy is from the elements' crystals and molecules, whose runs had their own cutoff and k-meshes, with no correction. The electrons' responses are plain r²SCAN's. ε∞ is from our DFT code, by perturbation theory on a 3×3×3 mesh, with the cells as VASP had relaxed them. The ions' part of κ is VASP's, with Born charges from a finite field at one k-point. The spectrum is VASP's, of independent electrons on a 3×3×3 mesh, with the empty bands raised by HSE06's shift. Tauc's line is fitted where α is 30,000 to 200,000 per cm, and no gap is given where it ends well below the cells' lowest transitions. The index is at 633 nm, from our DFT code's ε∞, with that spectrum's dispersion.", "check_against_measurements": {"summary": "Against measurements on dense films and bulk glasses of oxides and oxynitrides, this method's mean error, and its root-mean-square error in a change, were: density 1% low and 5% (45 cases); Young's modulus 18% low and 21% (29 cases); index 1% high and 3% (34 cases); dielectric constant κ 3% low and 37% (76 cases); Tauc gap 13% low and 23% (31 cases, and 1 with no value). Over amorphous materials of all sorts, they were 1% high and 2% for 50 bond lengths, and 1% high and 13% for 53 coordination numbers. No formation energy or thermal conductivity was compared. Those cases had ε∞ from VASP's finite field at one k-point, so the index and κ with our DFT code's ε∞ haven't been compared with measurements.", "properties": {"density": {"bar": "met", "least_change_taken_as_resolved": "12%"}, "Young's modulus": {"bar": "missed, with an error in a change of 21% (23% among films), against a bar of 11% and 64% for predicting no change", "least_change_taken_as_resolved": "26%"}, "refractive index": {"bar": "missed, with an error in a change of 4.1% among films, against a bar of 3.5% and 19% for predicting no change", "least_change_taken_as_resolved": "7%"}, "dielectric constant κ": {"bar": "missed, with an error in a change of 37% (45% among films), against a bar of 15% and 90% for predicting no change", "least_change_taken_as_resolved": "57%"}, "mean bond length": {"bar": "missed, with an error in a change of 2.7% among films, against a bar of 2% and 22% for predicting no change", "least_change_taken_as_resolved": "4%"}, "mean coordination number": {"bar": "missed, with an error in a change of 13% (15% among films), against a bar of 10% and 69% for predicting no change", "least_change_taken_as_resolved": "17%"}}}, "atoms_in_the_cell": {"O": 60, "Sn": 21, "Zn": 18}, "density_g_per_cm3": 6.313, "youngs_modulus_gpa": 111.084, "mean_coordination": 5.308, "mean_bond_length_angstrom": 2.045, "formation_energy_ev_per_atom": -1.674, "static_dielectric_constant": 15.01, "refractive_index": 2.143, "bulk_modulus_gpa": 102.669, "shear_modulus_gpa": 42.088, "electronic_dielectric_constant": 4.344, "hse06_gap_between_levels_at_gamma_ev": 2.22, "failures": [], "structure_from_the_learned_potential": {"cubic_cell_side_angstrom": 10.698, "positions_angstrom": {"O": [[6.077, 2.116, 4.359], [10.269, 10.42, 6.826], [9.706, 2.179, 5.758], [0.359, 7.136, 2.507], [8.212, 5.44, 8.807], [5.682, 7.988, 8.791], [4.949, 0.08, 6.578], [8.097, 7.706, 2.946], [10.198, 7.026, 10.158], [0.189, 2.213, 8.31], [10.589, 4.708, 6.692], [6.192, 5.126, 2.131], [9.887, 1.807, 2.98], [2.426, 6.023, 3.413], [1.0, 0.717, 1.439], [7.072, 3.005, 10.109], [5.406, 10.096, 3.356], [4.047, 3.506, 2.08], [8.023, 10.522, 3.924], [9.009, 0.787, 9.547], [10.178, 9.263, 0.978], [0.856, 4.953, 9.3], [1.504, 3.28, 3.164], [4.276, 2.775, 10.129], [3.43, 10.575, 0.52], [3.084, 0.988, 3.266], [4.861, 4.733, 4.696], [5.559, 7.381, 3.738], [9.869, 3.132, 0.254], [2.397, 4.346, 5.646], [9.154, 5.322, 1.261], [6.717, 8.227, 6.044], [1.637, 1.463, 5.753], [1.894, 2.655, 0.137], [8.033, 3.179, 7.357], [8.467, 8.691, 8.248], [0.343, 7.496, 5.381], [2.831, 3.279, 7.983], [1.163, 8.417, 7.751], [0.677, 10.36, 9.671], [4.908, 7.81, 0.995], [3.857, 7.01, 5.81], [3.125, 6.018, 8.563], [0.116, 10.335, 3.859], [2.482, 9.497, 5.43], [7.462, 2.974, 2.306], [3.197, 5.548, 0.47], [5.639, 5.47, 7.329], [9.779, 4.571, 3.933], [7.633, 0.357, 6.794], [7.761, 0.189, 1.32], [7.681, 7.527, 0.379], [5.463, 1.573, 1.314], [2.728, 0.434, 8.412], [7.435, 5.186, 5.136], [2.362, 7.93, 10.522], [5.438, 2.773, 7.495], [5.621, 5.234, 10.049], [2.552, 8.711, 2.513], [5.906, 0.232, 9.1]], "Sn": [[5.777, 3.657, 0.832], [6.704, 0.984, 2.833], [3.163, 4.219, 3.771], [4.327, 6.913, 9.952], [2.681, 4.203, 9.78], [1.123, 1.38, 3.61], [1.195, 3.184, 6.77], [8.982, 4.112, 5.758], [5.822, 6.421, 5.581], [9.383, 3.553, 2.239], [9.448, 7.411, 1.404], [6.613, 4.16, 8.498], [9.127, 1.411, 7.632], [0.271, 1.559, 10.292], [3.368, 1.73, 1.321], [9.728, 5.013, 10.019], [4.377, 1.43, 8.469], [6.394, 9.556, 7.6], [1.618, 9.615, 0.65], [6.487, 7.031, 1.929], [1.6, 10.399, 7.009]], "Zn": [[9.555, 9.488, 9.691], [2.103, 6.737, 1.576], [7.157, 1.01, 10.406], [3.604, 7.513, 3.898], [1.046, 8.683, 3.901], [6.251, 1.606, 6.136], [3.769, 4.931, 6.922], [2.146, 7.539, 6.329], [9.436, 10.61, 2.274], [1.258, 7.002, 9.155], [4.361, 9.499, 1.846], [6.443, 3.989, 3.825], [0.408, 5.963, 4.138], [7.495, 7.224, 9.186], [9.399, 0.319, 5.085], [6.981, 8.93, 4.205], [9.981, 8.36, 6.916], [4.034, 10.6, 4.758]]}}, "structure_relaxed_by_dft": {"cubic_cell_side_angstrom": 10.679, "positions_angstrom": {"O": [[6.048, 2.11, 4.346], [10.249, 10.406, 6.822], [9.726, 2.202, 5.762], [0.365, 7.106, 2.496], [8.201, 5.43, 8.78], [5.656, 7.984, 8.771], [4.936, 0.075, 6.565], [8.093, 7.693, 2.955], [10.168, 7.03, 10.134], [0.185, 2.214, 8.306], [10.553, 4.725, 6.721], [6.185, 5.115, 2.138], [9.868, 1.802, 2.98], [2.441, 6.035, 3.408], [1.018, 0.725, 1.446], [7.077, 3.011, 10.101], [5.396, 10.073, 3.347], [4.041, 3.508, 2.075], [8.004, 10.517, 3.925], [8.995, 0.78, 9.543], [10.177, 9.248, 0.99], [0.858, 4.947, 9.293], [1.502, 3.279, 3.125], [4.285, 2.793, 10.092], [3.431, 10.563, 0.507], [3.089, 0.999, 3.268], [4.84, 4.702, 4.726], [5.543, 7.362, 3.736], [9.865, 3.13, 0.261], [2.342, 4.351, 5.616], [9.142, 5.319, 1.26], [6.708, 8.217, 6.036], [1.648, 1.454, 5.735], [1.903, 2.638, 0.112], [8.02, 3.17, 7.351], [8.435, 8.678, 8.234], [0.314, 7.473, 5.368], [2.817, 3.249, 7.949], [1.154, 8.392, 7.726], [0.687, 10.335, 9.656], [4.905, 7.797, 0.991], [3.853, 7.007, 5.809], [3.129, 5.987, 8.532], [0.121, 10.317, 3.86], [2.477, 9.464, 5.399], [7.451, 2.957, 2.3], [3.193, 5.533, 0.469], [5.634, 5.466, 7.326], [9.77, 4.549, 3.94], [7.624, 0.357, 6.776], [7.742, 0.166, 1.317], [7.661, 7.52, 0.386], [5.448, 1.569, 1.3], [2.73, 0.399, 8.399], [7.422, 5.191, 5.122], [2.375, 7.919, 10.477], [5.431, 2.768, 7.483], [5.62, 5.237, 10.043], [2.534, 8.706, 2.487], [5.895, 0.233, 9.083]], "Sn": [[5.766, 3.654, 0.832], [6.685, 0.977, 2.823], [3.154, 4.224, 3.758], [4.311, 6.907, 9.928], [2.683, 4.194, 9.746], [1.125, 1.38, 3.602], [1.167, 3.173, 6.749], [8.962, 4.123, 5.765], [5.805, 6.414, 5.581], [9.364, 3.548, 2.237], [9.429, 7.404, 1.405], [6.599, 4.152, 8.489], [9.109, 1.405, 7.628], [0.266, 1.55, 10.278], [3.356, 1.73, 1.324], [9.709, 5.008, 9.998], [4.358, 1.429, 8.455], [6.387, 9.542, 7.587], [1.628, 9.592, 0.652], [6.476, 7.019, 1.937], [1.598, 10.363, 6.986]], "Zn": [[9.548, 9.454, 9.676], [2.098, 6.717, 1.562], [7.139, 1.006, 10.395], [3.595, 7.551, 3.899], [1.025, 8.654, 3.884], [6.242, 1.61, 6.12], [3.766, 4.889, 6.883], [2.128, 7.496, 6.308], [9.417, 10.587, 2.276], [1.253, 6.988, 9.123], [4.369, 9.485, 1.827], [6.424, 3.978, 3.823], [0.424, 5.935, 4.138], [7.464, 7.207, 9.175], [9.383, 0.332, 5.077], [6.981, 8.914, 4.206], [9.939, 8.334, 6.899], [4.03, 10.588, 4.75]]}}, "run_times": ["melt and quench on the learned potential PET-MAD-S 1.6, 6 runs (99 to 101 atoms): 5,002 to 11,891 s each on 4 vCPUs (AMD EPYC, Intel Xeon).", "r²SCAN response to a field in our DFT code, 4 runs (99 to 101 atoms): 26 to 30 s each on one H100."]}